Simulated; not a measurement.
{"formula": "Co4Cu", "space_group": "I4/m", "property": "orbital make-up of the electronic states", "method": {"name": "r²SCAN, with Löwdin's projections of the states", "program": "our DFT code", "known_error": "In our tests on 61 crystals, our DFT code and VASP agreed within 0.05 eV on a centre and 1 point on a share nine times in ten, but another choice of orbitals often changes a share by 10 to 60% of itself, and typically moves a centre by 0.1 eV, or by 0.3 for an early metal's d and 0.7 for a metal's p."}, "notes": ["Our DFT code projects the states on free atoms' orbitals, made orthogonal by Löwdin's method, and our own script averages over energy, so counts and shares are approximate.", "A shell's centre is the mean energy of the middle 80% of its filled states, over all its element's atoms, and its marks are the means around their 10% and 90% points. Its count includes its share of the bonds, so a formally empty shell has one too.", "Energies are from the Fermi level, and states are counted down to −12 eV. A shell may have gaps between its marks, so its centre is a mean and needn't be a level. Weight in a distant band can pull a mark far out, and the centre too.", "Densities of states are of both spins, and are converged to about 5%, except beside narrow peaks and in dips. Those at the Fermi level are averaged over about 0.1 eV, so beside a steep edge they take in its tail.", "The rest of the states lies in shells that aren't named, such as most elements' outer s, or in no orbital, as between the atoms. Most metals' empty p shells aren't projected on, so their neighbours' counts and shares take in part of that weight.", "The remaining notes are on the crystal's structure and ground state.", "r²SCAN puts the magnetic metals Cr, Fe and Co too low in energy beside many of their compounds, so one that has been made can seem unstable, most of all where that element is among its competing phases.", "r²SCAN can give a metal moments that are too large, or that the real one lacks, and can choose the wrong order."], "structure": {"cell": {"a": 5.535, "c": 3.562}, "sites": [["Co", "8h", 0.1999, 0.4057, 0], ["Cu", "2a", 0, 0, 0]], "relaxed_in": "r²SCAN", "starting_structure": "a calculated one from the Alexandria database"}, "values": {"filled_shells": {"Co 3d": {"electrons_per_atom": 7.8, "centre_eV": -2.9, "lower_mark_eV": -5.1, "upper_mark_eV": -1.0}, "Cu 3d": {"electrons_per_atom": 9.7, "centre_eV": -3.53, "lower_mark_eV": -5.0, "upper_mark_eV": -1.9}}, "states_at_the_fermi_level_per_eV_per_atom": 0.79, "mean_states_per_eV_per_atom_in_ranges_from_the_fermi_level": {"−1.5 to 0 eV": 0.81, "−0.3 to 0 eV": 0.73, "0 to 0.3 eV": 0.81, "0 to 1.5 eV": 1.05}, "shares_at_the_fermi_level_percent": {"Co 3d": 83, "Cu 3d": 4, "the rest": 13}, "states_at_the_fermi_level_per_eV_per_atom_of_its_element": {"Co 3d": 0.82, "Cu 3d": 0.17}}, "ground_state": {"method": "r²SCAN", "program": "our DFT code", "energy_above_hull_meV_per_atom": 90, "magnetic_order": "ferromagnetic"}, "notes_on_the_results": {"notes": ["Within 1.5 eV of the Fermi level the density of states, per eV and atom and averaged over about 0.1 eV, is highest (1.72) at +0.90 eV. It stays above half of that from +0.23 to +1.18 eV. Within 1.5 eV of the Fermi level it is lowest (0.47) at the upper end of that range."]}, "run_times": {"this_property": ["Our DFT code, r²SCAN single point with density of states (5 atoms, 12×12×12 k-mesh, 22×22×22 k-mesh for the density of states, spin-polarised): 74 s on 16 vCPUs (Intel Xeon)."]}}